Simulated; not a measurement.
{"formula": "CuZnBr4", "space_group": "I-4", "property": "band gap", "method": {"name": "HSE06, without phonons or spin–orbit coupling", "program": "dft", "known_error": "In our tests on 44 magnetic insulators of 3d metals, HSE06 missed the measured gap, mostly an edge of absorption, by 0.7 eV on average, and was usually too wide."}, "notes": ["The least direct gap is taken within one spin.", "HSE06's band edges were sought on its k-mesh, at points where the ground state's bands lie at or near their edges, and where its own levels pointed to a narrower gap. So a place that symmetry doesn't fix is usually taken from those bands, and is only rough.", "Coordinates of k are in the reciprocal axes of the conventional cell.", "The remaining notes are on the crystal's structure and ground state.", "r²SCAN+rVV10 can choose the wrong magnetic order, or give one to a crystal that really has none."], "structure": {"cell": {"a": 6.487, "c": 8.11}, "sites": [["Cu", "2a", 0, 0, 0], ["Zn", "2c", 0, 0.5, 0.25], ["Br", "8g", 0.2225, 0.2619, 0.1051]], "relaxed_in": "r²SCAN+rVV10", "starting_structure": "a calculated one from the Alexandria database"}, "values": {"band_gap_eV": 1.86, "gap_type": "between opposite spins", "valence_top_at": "Γ", "conduction_bottom_at": "near k = (0, 0, 0.28)", "least_direct_gap_eV": 2.0, "least_direct_gap_at": "Γ", "sizes_of_the_largest_moments_within_atomic_spheres_μB": {"Cu": 0.59}}, "ground_state": {"method": "r²SCAN+rVV10", "program": "dft", "energy_above_hull_meV_per_atom": 57, "band_gap_eV": 0.7, "magnetic_order": "ferromagnetic"}, "notes_on_the_results": {"notes": ["The valence top is in the majority spin, and the conduction bottom in the other.", "At their nearest, the two edges' k-points lie 0.22 Å⁻¹ apart."]}, "run_times": {"this_property": ["HSE06 single point with band energies (6 atoms, 4×4×4 k-mesh, bands at 4 k-points, spin-polarised): 14 s on 16 vCPUs (AMD EPYC)."]}}